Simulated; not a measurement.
{"formula": "Rb2AgCl3", "space_group": "Pnma", "property": "lattice thermal conductivity", "of": {"temperature_K": 600}, "method": {"name": "the phonons' Boltzmann equation with three-phonon, four-phonon and isotope scattering, and wave-like tunnelling between branches, on forces from r²SCAN+rVV10", "program": "The DFT code, phono3py 4.13 and FourPhonon 1.3, with our own scripts for the force constants", "known_error": "In our tests near 300 K, some in PBEsol, crystals that were too anharmonic for this method or had imaginary modes came out at 0.3 to 4 times the measured value."}, "notes": ["An element's sites are numbered in the order in which the structure lists them.", "Wavevectors q are in the reciprocal axes of the conventional cell.", "The remaining notes are on the crystal's structure and ground state.", "r²SCAN+rVV10 puts Cu's and Ag's filled d levels too high, so such a compound's gap is typically 1 to 2 eV too narrow, and can close."], "caution": "Some of these results are doubtful; see the notes after them.", "values": {"conductivity_W_per_m_K": null}, "structure": {"cell": {"a": 9.065, "b": 4.446, "c": 17.639}, "sites": [["Rb", "4c", 0.0723, 0.25, 0.2122], ["Rb", "4c", 0.2434, 0.25, 0.9584], ["Ag", "4c", 0.1231, 0.25, 0.6328], ["Cl", "4c", 0.0057, 0.25, 0.4023], ["Cl", "4c", 0.1925, 0.25, 0.7752], ["Cl", "4c", 0.3831, 0.25, 0.5732]], "relaxed_in": "r²SCAN+rVV10", "starting_structure": "a measured one from the Crystallography Open Database"}, "ground_state": {"method": "r²SCAN+rVV10", "program": "dft", "energy_above_hull_meV_per_atom": 0, "magnetic_order": "none"}, "notes_on_the_results": {"notes": ["The conductivity isn't settled, since in displacements as large as thermal motion's at 600 K the cubic forces are 52.3% of the harmonic ones, and we trust force constants of the lattice at rest only up to 30%. The fitted force constants give no imaginary phonon.", "Its phonons' widths are on average 20.4% of their frequencies, counting none as over 100%, where we trust this perturbation theory only up to 8%. Without four-phonon scattering, whose calculated rates are unsure once they are so high, the mean width would be 11.2%. The solution itself came to 0.35 W/(m K), as a mean over directions. That and the figures below may be far off, and count as no values. In our tests, crystals that were too anharmonic mostly came out at 0.4 to 0.9 times their measured conductivities, but CuI at 4 times. The force constants were fitted to the forces in 58 randomly displaced supercells, with Born charges found by perturbation theory with r²SCAN.", "By direction, the solution came to 0.34 W/(m K) along a, 0.40 along b and 0.32 along c.", "The heat capacity is 1.39 MJ/(m³ K). In displacements as large as classical thermal motion's, the cubic forces are 52% of the harmonic ones. The strongest bonds set that figure, which says little of a loosely held atom. Over all the modes, most of which carry little heat, the phonons' widths are on average 20.4% of their frequencies, and would be 11.2% without four-phonon scattering. Four-phonon collisions make 26% of the scattering of those that carry the heat.", "Half of the heat is carried by phonons below 24 cm⁻¹, and nine tenths below 70, in a spectrum that reaches 220. Half is carried by free paths of over 5.9 nm, in modes that hold 0.61% of the heat capacity. Half is carried by phonons that are faster than 1.4 km/s, and half by those that live longer than 3.9 ps. These medians follow whichever modes still carry the heat, so more scattering can raise them.", "By frequency, in steps of 10 cm⁻¹ from zero, the shares of the heat are 7, 33, 27, 10, 5, 4, 4, 4 and 3%, with 3% above 90. By branch, counted from the lowest at each wavevector, the first 6 carry 24, 17, 18, 5, 10 and 2%, and the other 66 together 24%.", "These are the 8 modes with the largest shares of the heat on this mesh of 273 wavevectors, each with its number of equivalent wavevectors, its frequency, speed and lifetime, and their joint share: branch 3 at q = (0, 1/13, 0), ×2, 17 cm⁻¹, 2.8 km/s, 13 ps, 4.8%; branch 3 at q = (1/7, 0, 0), ×2, 14 cm⁻¹, 2.7 km/s, 14 ps, 4.0%; branch 5 at q = (1/7, 0, 1/3), ×4, 24 cm⁻¹, 2.7 km/s, 4.9 ps, 3.0%; branch 5 at q = (0, 1/13, 1/3), ×4, 25 cm⁻¹, 2.7 km/s, 4.4 ps, 2.7%; branch 1 at q = (1/7, 1/13, 0), ×4, 10 cm⁻¹, 1.3 km/s, 21 ps, 2.6%; branch 1 at q = (0, 0, 1/3), ×2, 10 cm⁻¹, 1.5 km/s, 19 ps, 2.4%; branch 1 at q = (1/7, 1/13, 1/3), ×8, 14 cm⁻¹, 1.5 km/s, 7.7 ps, 2.4%; branch 3 at q = (1/7, 1/13, 0), ×4, 24 cm⁻¹, 2.6 km/s, 3.9 ps, 2.1%. The modes nearest Γ also stand for the longer waves that the mesh misses, so their shares, and those of the lowest frequencies, depend on the mesh. The four-phonon rates are sampled at random, so the lifetime and share of a mode that is scattered mostly that way can be far off.", "It would be 20% higher without four-phonon scattering, the same with one isotope of each element, and the same by relaxation times, which treat every collision as resisting the flow. Tunnelling between modes gives 51% of it, or 0.18 W/(m K), which is left out of the shares of the heat above. Our own correction for the longest sound waves, which phono3py's mesh samples poorly, gives 8% of the conductivity. In grains of 100 nm, whose walls scatter every phonon, it is 0.33 W/(m K), or 94% as much. That includes 0.18 W/(m K) of tunnelling, which was calculated again with the walls' scattering added to the modes' widths. Of the heat in those grains, tunnelling aside, half is carried below 24 cm⁻¹ and nine tenths below 72, and the lowest three branches carry 56%. With tunnelling, the conductivity within such a grain is 0.32 W/(m K) along a, 0.38 along b and 0.30 along c. Tunnelling isn't calculated again for the mean values without four-phonon scattering and with one isotope of each element, but is held at 0.18 W/(m K).", "By the fitted force constants, the lowest optical mode at Γ is 26 cm⁻¹, moving the atoms mostly along b, with 49% of its kinetic energy on Ag, 31% on Rb (30% on Rb2) and 20% on Cl (12% on Cl1); and the lowest mode of the waves that double the cell, at q = (0, 0, 1/2), is 15 cm⁻¹, moving the atoms mostly along a, with 44% of its kinetic energy on Rb (22% on Rb1 and 22% on Rb2), 29% on Ag and 27% on Cl. Under 40 cm⁻¹ the fit can be off by tens of cm⁻¹, and can hide a weak instability. A mode can be low because its atoms are heavy, so these shares needn't show which atom is held most loosely.", "At 600 K its phonons are strongly damped. Heat then also shifts their frequencies, which is left out, and can change the value by a third or more.", "A separate calculation of its harmonic spectrum, by frozen waves, found no imaginary mode at its own wavevectors."]}, "run_times": {"this_property": ["Drawing of randomly displaced supercells: 2 s on 4 vCPUs (AMD EPYC).", "r²SCAN+rVV10 single point, 62 runs: from 10 s (72 atoms, 2 k-points) to 34 s (120 atoms, 2 k-points) on 16 vCPUs (AMD EPYC), summing to 19 min.", "r²SCAN DFPT permittivity and Born charges with their ground state (24 atoms, 12 k-points, further k-points of its own for the field's response): 36 s on 16 vCPUs (AMD EPYC).", "phono3py and FourPhonon, phonon Boltzmann transport with three-phonon scattering and randomly sampled four-phonon processes, after a fit of force constants to given forces (24 atoms, 273 three-phonon q-points): 4.4 min on 16 vCPUs (Intel Xeon).", "Together these used 6.5 vCPU-hours."]}}